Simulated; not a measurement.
{"formula": "AlSb", "space_group": "F-43m", "property": "the band gap in LAK, TASK, mTASK or HLE17, semilocal stand-ins for a hybrid", "method": {"name": "a meta-GGA made for gaps, starting from the crystal as relaxed in r²SCAN+rVV10", "program": "VASP 6.6.1", "settings": {"functional": "mTASK"}, "run_in": "mTASK", "in_general": "Each meta-GGA is self-consistent on the ground state's structure and magnetic order, without spin–orbit coupling. In our tests against measured gaps, mean errors for s–p semiconductors and wide-gap insulators were: TASK +0.1 and −0.5 eV, mTASK +0.4 and +0.5, LAK −0.2 and −2.4, HLE17 −0.3 and −1.7, and r²SCAN −0.6 and −2.5. All were low for oxides with empty d shells, and TASK averaged −0.7 in oxides and fluorides. VASP gives the levels, and our own scripts find the band edges. Any check in GPAW calls Libxc through a wrapper of our own for LAK and HLE17, and makes some of its PAW files afresh."}, "structure": {"cell": {"a": 6.159}, "sites": [["Al", "4a", 0, 0, 0], ["Sb", "4c", 0.25, 0.25, 0.25]], "relaxed_in": "r²SCAN+rVV10", "starting_structure": "a measured one from the Crystallography Open Database"}, "values": {"band_gap_in_mTASK_in_eV": 2.32, "excess_of_the_least_direct_gap_over_the_band_gap_in_mTASK_in_eV": 1.03}, "notes_on_the_results": {"notes": ["Band gap in mTASK, by VASP, on the structure that r²SCAN+rVV10 gave: 2.32 eV, indirect, from Γ to a point near k = (0.83, 0, 0). The least direct gap is 3.35 eV, at Γ. Here k is in the reciprocal axes of the conventional cell.", "Band gap in r²SCAN+rVV10 itself, by our DFT code in the ground state: 1.44 eV, indirect, from Γ to a point near k = (0.89, 0, 0)."]}, "run_times": {"this_calculation": ["VASP, mTASK ground state and band-edge search (2 atoms, 6×6×6 k-mesh): 1.8 min on 16 vCPUs (AMD EPYC)."]}}